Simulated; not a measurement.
{"formula": "ZnAlBS4", "space_group": "I-4", "property": "electronic permittivity and Born charges", "method": {"name": "HSE06 perturbation theory, with the ions held, on the structure from r²SCAN", "program": "dft", "known_error": "In our tests of HSE06 on 19 crystals without moments, the electronic permittivity was typically 2% from the measured one, and at worst 35% too low."}, "notes": ["The indices and the reflectance, at normal incidence, hold well below the gap and above the vibrations, and the polarisability is by Clausius and Mossotti's relation. A single permittivity is a mean over directions, and the single index and the reflectance follow from the mean electronic permittivity. The principal indices are listed lowest first, and the birefringence is their spread.", "Tensors have x along a and y in the plane of a and b, and a Born tensor is that of the atom at its site's listed position, with a row for each direction of the field.", "The structure's stability wasn't tested in HSE06.", "The remaining notes are on the crystal's structure and ground state.", "The gap in r²SCAN is typically 20 to 30% too narrow, by our tests."], "caution": "Some of these results are doubtful; see the notes after them.", "structure": {"cell": {"a": 5.352, "c": 9.155}, "sites": [["Zn", "2a", 0, 0, 0], ["Al", "2b", 0, 0, 0.5], ["B", "2c", 0, 0.5, 0.25], ["S", "8g", 0.213, 0.2765, 0.36]], "relaxed_in": "r²SCAN", "starting_structure": "a calculated one, made by putting other elements into a structure from the Materials Project or the Crystallography Open Database and relaxing it with the learned potential PET-OMat"}, "values": {"electronic_permittivity": 4.97, "refractive_index": 2.23, "principal_refractive_indices": [2.228, 2.228, 2.232], "birefringence": 0.004, "reflectance_below_the_gap": 0.145, "electronic_polarisability_Å3_per_formula_unit": 17.8, "electronic_permittivity_tensor": [[4.96, 0, 0], [0, 4.96, 0], [0, 0, 4.98]], "born_charges_e": [{"site": "Zn", "mean": 2.06, "tensor": [[2.15, 0.19, 0], [-0.19, 2.15, 0], [0, 0, 1.87]]}, {"site": "Al", "mean": 2.67, "tensor": [[2.75, -0.36, 0], [0.36, 2.75, 0], [0, 0, 2.51]]}, {"site": "B", "mean": 1.78, "tensor": [[1.74, 0.03, 0], [-0.03, 1.74, 0], [0, 0, 1.86]]}, {"site": "S", "mean": -1.63, "tensor": [[-1.57, -0.18, -0.29], [-0.25, -1.75, 0.5], [-0.31, 0.4, -1.56]]}]}, "ground_state": {"method": "r²SCAN", "program": "dft", "energy_above_hull_meV_per_atom": 28, "magnetic_order": "none"}, "notes_on_the_results": {"notes": ["Those differ slightly, which adds to the error of any difference between the runs, and can by itself fail a check.", "The field's first k-mesh was too coarse, so HSE06's response is from a finer one."]}, "run_times": {"this_property": ["HSE06 single point (7 atoms, 16 k-points): 4 s on 16 vCPUs (AMD EPYC).", "HSE06 DFPT permittivity and Born charges with their ground state (7 atoms, 16 k-points): 64 s on 16 vCPUs (AMD EPYC).", "HSE06 DFPT permittivity and Born charges with their ground state (7 atoms, 75 k-points, further k-points of its own for the field's response): 79 s on 16 vCPUs (Intel Xeon).", "Together these used 39 vCPU-minutes."]}}